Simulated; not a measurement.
{"formula": "SrCaN2", "space_group": "C2/m", "property": "relaxed structure and formation energy", "method": {"name": "r²SCAN", "program": "dft", "known_error": "On compounds other than oxides and halides in our tests, it missed measured formation enthalpies by 0.06 eV per atom and volumes by 1.6% on average. Its competing phases and elements may have used any of our builds. Put on one zero, their energies agreed within 0.13 meV per atom in nine of ten, but about one magnetic run in fifty ended in another state."}, "notes": ["A learned potential took the relaxation's first steps, and DFT finished it. No distortion of lower symmetry was looked for, except any that an order of spins or orbitals brings, so the crystal may be unstable against one.", "The hull is built from a list of measured and predicted phases of these elements, in the same method. Most of those were relaxed by a learned potential and then loosely by DFT, which in a few left the potential's cell as it was.", "A label such as N1 counts that element's sites, in the structure's order.", "The formation energy is relative to fcc Sr (ferromagnetic in r²SCAN, unlike the real metal; the moments lower that metal by about 8 meV per Sr atom), fcc Ca and N₂ molecules.", "Our list of phases has no other structure of this formula, so none was compared.", "Its gap is called direct or indirect in the zone of the magnetic cell, which is twice as large as the crystal's primitive cell and folds its bands.", "r²SCAN can choose the wrong magnetic order, or give one to a crystal that really has none."], "caution": "Some of these results are doubtful; see the notes after them.", "values": {"formation_energy_eV_per_atom": -0.782, "energy_above_hull_meV_per_atom": 5, "cohesive_energy_eV_per_atom": 4.15, "band_gap_eV": 0.72, "gap_is_direct": false, "least_direct_gap_eV": 0.76, "density_g_per_cm3": 3.25, "volume_Å3_per_atom": 19.86, "magnetic_order": "antiferromagnetic", "kind_of_order_is_decided_in_this_method": true, "net_moment_μB_per_formula_unit": 0.0, "dimensions_of_bonding": 3, "is_polar": false, "nearest_neighbours_Å": {"N–N": 1.24, "Ca–N": 2.41, "Sr–N": 2.61}, "neighbours": {"Sr": "7 N at 2.61 to 2.90 Å", "Ca": "4 N at 2.41 Å [CaN₄, with angles of 98, 101 and 154°]", "N1": "3 Ca at 2.41 Å and 3 Sr (2 at 2.61 and 1 at 2.65 Å)", "N2": "1 N at 1.24 Å, 1 Ca at 2.41 Å and 4 Sr (2 at 2.80 and 2 at 2.90 Å)"}, "shortest_distances_of_other_pairs_Å": {"Ca–Ca": 3.16, "Sr–Ca": 3.35, "Sr–Sr": 3.58}, "lowest_mixture_of_other_formulas": [{"formula": "Ca3N2", "space_group": "Ia-3", "share_of_atoms": 0.417, "formation_energy_eV_per_atom": -0.953, "structure_is_from": "the Materials Project"}, {"formula": "SrN", "space_group": "C2/m", "share_of_atoms": 0.333, "formation_energy_eV_per_atom": -0.679, "structure_is_from": "the Materials Project"}, {"formula": "SrN2", "space_group": "I4/mmm", "share_of_atoms": 0.25, "formation_energy_eV_per_atom": -0.654, "structure_is_from": "the Materials Project"}], "energy_above_that_mixture_meV_per_atom": 5}, "structure": {"cell": {"a": 13.348, "b": 3.723, "c": 6.477, "beta": 99.13}, "sites": [["Sr", "4i", 0.1387, 0, 0.3964], ["Ca", "4i", 0.3334, 0, 0.1266], ["N", "4i", 0.2593, 0, 0.7623], ["N", "4i", 0.4736, 0, 0.4119]], "relaxed_in": "r²SCAN", "before_relaxation": {"source": "a calculated one, made by putting other elements into a structure from the Materials Project or the Crystallography Open Database and relaxing it with the learned potential PET-OMat", "space_group": "C2/m", "cell": {"a": 13.436, "b": 3.736, "c": 6.564, "beta": 99.79}, "sites": [["Sr", "4i", 0.1392, 0, 0.3922], ["Ca", "4i", 0.3343, 0, 0.127], ["N", "4i", 0.2573, 0, 0.7608], ["N", "4i", 0.4715, 0, 0.4149]]}}, "notes_on_the_results": {"notes": ["Through its 7 N, Sr shares faces with 3 Sr, edges with 4 Sr and 3 Ca, and corners with 7 Ca. Through its 4 N, Ca shares edges with 3 Sr and 2 Ca, and corners with 7 Sr and 2 Ca (Ca–N–Ca 101°).", "Where a spin is spread over several atoms, as here, the gap in r²SCAN was typically about half of HSE06's in our tests."]}, "run_times": {"relaxation_and_ground_state": ["r²SCAN single point, 2 runs (8 atoms): 10 s (72 k-points, spin-polarised) and 12 s (270 k-points, light settings) on 4 vCPUs (AMD EPYC).", "r²SCAN single point, 10 runs (spin-polarised): from 4 s (8 atoms, 288 k-points, light settings) to 17 s (16 atoms, 150 k-points) on 16 vCPUs (AMD EPYC), summing to 1.8 min.", "r²SCAN relaxation, 3 runs: from 10 s (8 atoms, 240 k-points, 7 steps) to 19 s (16 atoms, 64 k-points, spin-polarised, 6 steps) on 16 vCPUs (AMD EPYC), summing to 45 s.", "r²SCAN single point with band energies, 2 runs (16 atoms, 150 k-points, spin-polarised): 20 s (bands at 31 k-points) and 32 s (bands at 239 k-points) on 16 vCPUs (AMD EPYC).", "Together these used 56 vCPU-minutes."]}}